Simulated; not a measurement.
{"formula": "Sc3CuS", "space_group": "Cmcm", "property": "magnetic moments under pressure", "method": {"name": "r²SCAN, from cells of slightly less and more volume with the shape and atoms relaxed, at 0 K", "program": "dft", "known_error": "In our tests of r²SCAN on three strongly magnetic metals, the net moment's fall with pressure was within 12% of the measured one in two of them, but three times too small in YFe₂, and in 29 crystals whose d ln m/d ln V was 1 or more, another meta-GGA found no magnetic order in half, and typically differed by a factor of two in the rest."}, "caution": "The crystal's structure or ground state is in some doubt; see the notes after the results.", "structure": {"cell": {"a": 3.556, "b": 11.637, "c": 9.402}, "sites": [["Sc", "4c", 0, 0.0771, 0.25], ["Sc", "8f", 0, 0.3546, 0.0723], ["Cu", "4c", 0, 0.7486, 0.25], ["S", "4a", 0, 0, 0]], "relaxed_in": "r²SCAN", "starting_structure": "a calculated one from the Open Quantum Materials Database"}, "values": {"log_moment_slope_with_log_volume": 1.35, "hydrostatic_bulk_modulus_GPa": 86.1}, "ground_state": {"method": "r²SCAN", "program": "dft", "energy_above_hull_meV_per_atom": 33, "magnetic_order": "antiferromagnetic", "kind_of_order_is_decided_in_this_method": false}, "notes_on_the_results": {"notes": ["With 2% less and more volume (steps of 0.02 in ln V), and the shape and atoms relaxed, in the same magnetic order, the pressure changes by +1.79 and −1.65 GPa, which is a bulk modulus of 86.1 GPa. Each 1% of volume changes a by 0.32%, b by 0.39% and c by 0.29%.", "The integral of the spin density's size, which is 0.13 μB per atom, changes by −2.73% when squeezed and by +2.68% when stretched, so d ln m/d ln V is 1.35.", "The remaining notes are on the crystal's structure and ground state.", "The magnetic order is undecided, since the lowest states are too close to rank with confidence. Only some starts reach its moments, and DFT often gives such a metal moments that the real one lacks, so this one's may not be real."]}, "run_times": {"this_property": ["r²SCAN relaxation in a fixed cell, 6 runs (10 atoms, 450 k-points, spin-polarised): from 43 s (1 step) to 1.8 min (4 steps) on 16 vCPUs, summing to 7.6 min."]}}